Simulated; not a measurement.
{"property": "how strain changes a point defect's energies", "host": "hcp Ti", "formula": "Ti", "defect": "Sn on a site of Ti", "symbol": "Sn_Ti", "method": "Plane-wave PAW DFT, in a supercell of 96 sites with 6×6×4 k-points, Methfessel–Paxton smearing of 0.2 eV and the defect's own symmetry, at 0 K and without vibrations, dispersion or spin–orbit coupling. It started on that site and was rattled and relaxed, and no other site was searched. PBEsol relaxed the atoms to 0.005 eV/Å without strain, and to 0.01 at each strain of the series. r²SCAN and RPBE each moved the atoms again, without strain. Each method has its own lattice and elastic constants, and its cutoff's middle is 390 eV in PBEsol, 450 eV in r²SCAN and 390 eV in RPBE. Each relaxed cell was searched for lower electronic states of that symmetry. A strained one starts from the unstrained structure and magnetic order, so another form may come lower under strain. Dipoles come from the stress less the perfect supercell's, averaged over the defect's own symmetry.", "known_error": "On about 4×4×4 k-points the main method (PBEsol, or RPBE in Fe, Co and Ni) missed 63 measured volumes of solutes and vacancies in elemental metals by just over 25% of their mean size on average, with every clear sign right, which narrowly fails a mark that was set beforehand. It was worst in iron and for both vacancies that were checked, whose contractions came out about twice the measured ones. No compound was checked. The series' departures from straight lines depend on the k-mesh, and are unsure.", "definitions": "Strain and stress are positive in tension. The conventional cell's a lies along x and its b in the plane of x and y, and tensors are listed as xx, yy, zz, yz, xz and xy. The elastic dipole is minus the formation energy's slope in the strain, with the atoms' chemical potentials fixed. The relaxation volume is that energy's slope in the pressure, where 1 Å³ is 6.24 meV/GPa. It's the crystal's change of volume at a fixed number of sites. An atom's listed neighbours are only its nearest, and may leave out bonds that are over about a tenth longer. Under biaxial strain the crystal is a film on the named plane with a free face, and under uniaxial stress a bar along the named direction with free sides, both by linear elasticity.", "notes": ["In this host the slopes under biaxial strain or uniaxial stress may depend on the k-mesh. In three of eight repeats on a finer k-mesh in non-cubic metals, a single defect's slope under biaxial strain or uniaxial stress moved by 12 to 17%, while its volume held."], "host_crystal": {"space_group": "P6_3/mmc", "a_b_c_Å": {"PBEsol": [2.901, 2.901, 4.589], "r²SCAN": [2.935, 2.935, 4.637], "RPBE": [2.967, 2.967, 4.695]}, "volume_per_atom_Å3": {"PBEsol": 16.72, "r²SCAN": 17.3, "RPBE": 17.89}, "bulk_modulus_GPa": {"PBEsol": 120, "r²SCAN": 118, "RPBE": 106}, "elastic_constants_in_PBEsol_GPa": {"C11": 178, "C12": 95, "C13": 82, "C33": 201, "C44": 41, "C66": 41}}, "structure_in_PBEsol": {"point_group_within_0.04_Å": "-6m2", "in_words": "One Sn has 12 Ti at 2.88 to 2.91 Å, and lies on a site of Ti, which in the perfect crystal has 12 neighbours at a mean 2.87 Å.", "nearest_atoms_Å": ["Sn 0.00 0.00 0.00", "Ti 1.46 -0.84 2.33", "Ti 1.46 -0.84 -2.33", "Ti 0.00 1.69 2.33", "Ti -1.46 -0.84 2.33", "Ti 0.00 1.69 -2.33", "Ti -1.46 -0.84 -2.33", "Ti -1.48 2.51 0.00", "Ti -2.91 0.03 0.00", "Ti 1.44 -2.54 0.00", "Ti 2.91 0.03 0.00", "Ti -1.44 -2.54 0.00", "Ti 1.48 2.51 0.00"]}, "elastic_dipole_eV": {"PBEsol": [1.9, 1.9, 4.4, 0.0, 0.0, 0.0], "r²SCAN": [1.6, 1.6, 4.1, 0.0, 0.0, 0.0], "RPBE": [1.7, 1.7, 4.0, 0.0, 0.0, 0.0]}, "relaxation_volume_Å3": {"PBEsol": 3.6, "r²SCAN": 3.4, "RPBE": 3.7}, "slopes_of_the_formation_energy": {"meV_per_%_of_biaxial_strain": {"(0 0 1)": {"PBEsol": -2, "r²SCAN": -1, "RPBE": -3}}, "meV_per_%_of_strain_under_uniaxial_stress": {"[1 0 0]": {"PBEsol": -1, "r²SCAN": 0, "RPBE": -1}}}, "agreement_of_the_methods": "Each of the defect's volumes and slopes has 3 methods. Of the 1 that aren't close to zero, they agree on every sign, and their range is a median 8% of the largest size.", "series_in_PBEsol": {"hydrostatic_pressure": {"volume_change_%": [-1.5, 0.0, 1.5], "pressure_GPa": [1.85, 0.0, -1.74], "defect": {"change_in_formation_energy_meV": [42, 0, -39], "mean_distance_from_Sn_to_its_12_nearest_Ti_Å": [2.881, 2.895, 2.91]}}, "biaxial_strain_on_(0 0 1)": {"strain_%": [-2.0, -1.0, 0.0, 1.0, 2.0], "stress_GPa": [-4.26, -2.1, 0.0, 2.02, 3.93], "volume_change_per_unit_strain": 1.18, "defect": {"change_in_formation_energy_meV": [24, 7, 0, 1, 8], "mean_distance_from_Sn_to_its_12_nearest_Ti_Å": [2.875, 2.885, 2.895, 2.905, 2.912]}}, "uniaxial_stress_along_[1 0 0]": {"strain_%": [-1.0, 0.0, 1.0], "stress_GPa": [-1.24, 0.0, 1.11], "volume_change_per_unit_strain": 0.34, "defect": {"change_in_formation_energy_meV": [0, 0, 0], "mean_distance_from_Sn_to_its_12_nearest_Ti_Å": [2.893, 2.895, 2.899]}}}, "run_times": ["PBEsol relaxation, in the DFT code (96 atoms): 70 s on 32 vCPUs (Intel Xeon).", "PBEsol relaxation and search for lower states of the perfect supercell, in the DFT code (96 atoms): 93 s on 32 vCPUs (AMD EPYC).", "PBEsol relaxation and search for lower states, in the DFT code (96 atoms): 427 s on 32 vCPUs (Intel Xeon).", "PBEsol relaxations and searches for lower states under strain of the perfect supercell, in the DFT code, 3 runs (96 atoms): 123 to 207 s each on 32 vCPUs (AMD EPYC).", "PBEsol relaxations and searches for lower states under strain, in the DFT code, 3 runs (96 atoms): 542 to 1,573 s each on 32 vCPUs (AMD EPYC, AMD EPYC 9755).", "r²SCAN relaxation and search for lower states of the perfect supercell, in the DFT code (96 atoms): 90 s on 32 vCPUs (AMD EPYC).", "r²SCAN relaxation and search for lower states, in the DFT code (96 atoms): 602 s on 32 vCPUs (Intel Xeon).", "RPBE relaxation and search for lower states of the perfect supercell, in the DFT code (96 atoms): 54 s on 32 vCPUs (AMD EPYC).", "RPBE relaxation and search for lower states, in the DFT code (96 atoms): 487 s on 32 vCPUs (Intel Xeon)."]}